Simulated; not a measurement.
{"series": "exchange with a surface group, as the crystal changes (reaction: N₂H₄(g) + CH₃* → N₂H₃* + CH₄(g); face: (0001); cover of the other sites: H; other atom's group: H)", "what_changes": "the crystal", "about": "These values are gathered from the members' own records, and the series may have further members that aren't given here. A pair of members is compared in the methods that have both. The methods disagree on it if two put it in opposite orders, each by more than any stated margin, and it's otherwise too close to tell if one is within that margin. Signs are counted likewise. A percentage is null where the mean size is within the margin. Agreement between methods doesn't show that they're right.", "quantities": [{"quantity": "the barrier from the lowest earlier minimum on the surface to the saddle, in eV", "methods_and_checks": ["Plane-wave PAW DFT on slabs in the DFT code, with no zero-point terms. A learned potential proposed the structures, r²SCAN+rVV10 converged them, and any other method is a single point on those. This sort of step hasn't been checked against measurements. Where 17 of our saddles' energies from the gas were set against experiments, mostly for small molecules on silicon and metals, r²SCAN+rVV10 was off by 0.38 eV on average (70% of their mean size), and too low in 16. On the same structures the error was 0.30 eV (55%) in rev-vdW-DF2, 0.28 eV (51%) in RPBE. RPBE has no dispersion term, so can put a state that dispersion binds, as it does a large adsorbed molecule, far too high. The methods' agreement is therefore also counted without it."], "members": [{"member": "GaN, at a surface Ga atom, with one top atom in four uncovered", "r²SCAN+rVV10": 1.47, "HSE06-D3(BJ)": 1.56, "rev-vdW-DF2": 1.4, "RPBE": 1.45, "ωB97M-V": 1.68}, {"member": "InN, at a surface In atom, with one top atom in four uncovered", "note": "Its own record lists a doubt. One of its states has partly filled levels, and so no true spin state. In its lowest product a covering atom has changed its site.", "r²SCAN+rVV10": 1.34, "HSE06-D3(BJ)": 1.45, "rev-vdW-DF2": 1.28, "RPBE": 1.37}], "agreement": {"margin": 0.03, "all methods but RPBE": {"on_each_member's_sign": {"agree": 2, "disagree": 0}, "on_each_pair's_order": {"agree": 1, "disagree": 0}}, "all methods": {"on_each_member's_sign": {"agree": 2, "disagree": 0}, "on_each_pair's_order": {"agree": 1, "disagree": 0}}, "HSE06-D3(BJ) against r²SCAN+rVV10": {"on_each_member's_sign": {"agree": 2, "disagree": 0}, "on_each_pair's_order": {"agree": 1, "disagree": 0}, "mean_difference": 0.1, "mean_absolute_difference_as_percent_of_the_mean_size": 7.1, "mean_absolute_difference_in_changes_between_members_as_percent_of_their_mean_size": 15.4}, "rev-vdW-DF2 against r²SCAN+rVV10": {"on_each_member's_sign": {"agree": 2, "disagree": 0}, "on_each_pair's_order": {"agree": 1, "disagree": 0}, "mean_difference": -0.065, "mean_absolute_difference_as_percent_of_the_mean_size": 4.6, "mean_absolute_difference_in_changes_between_members_as_percent_of_their_mean_size": 7.7}, "RPBE against r²SCAN+rVV10": {"on_each_member's_sign": {"agree": 2, "disagree": 0}, "on_each_pair's_order": {"agree": 1, "disagree": 0}, "mean_difference": 0.005, "mean_absolute_difference_as_percent_of_the_mean_size": 1.8, "mean_absolute_difference_in_changes_between_members_as_percent_of_their_mean_size": 38.5}}}, {"quantity": "the largest rise on the whole way from the reactants to the products, any desorption included, in eV", "methods_and_checks": ["Plane-wave PAW DFT on slabs in the DFT code, with no zero-point terms. A learned potential proposed the structures, r²SCAN+rVV10 converged them, and any other method is a single point on those. This sort of step hasn't been checked against measurements. Where 17 of our saddles' energies from the gas were set against experiments, mostly for small molecules on silicon and metals, r²SCAN+rVV10 was off by 0.38 eV on average (70% of their mean size), and too low in 16. On the same structures the error was 0.30 eV (55%) in rev-vdW-DF2, 0.28 eV (51%) in RPBE. RPBE has no dispersion term, so can put a state that dispersion binds, as it does a large adsorbed molecule, far too high. The methods' agreement is therefore also counted without it."], "members": [{"member": "GaN, at a surface Ga atom, with one top atom in four uncovered", "r²SCAN+rVV10": 1.47, "HSE06-D3(BJ)": 1.56, "rev-vdW-DF2": 1.4, "RPBE": 1.45, "ωB97M-V": 1.68}, {"member": "InN, at a surface In atom, with one top atom in four uncovered", "note": "Its own record lists a doubt. One of its states has partly filled levels, and so no true spin state. In its lowest product a covering atom has changed its site.", "r²SCAN+rVV10": 1.34, "HSE06-D3(BJ)": 1.45, "rev-vdW-DF2": 1.28, "RPBE": 1.37}], "agreement": {"margin": 0.03, "all methods but RPBE": {"on_each_member's_sign": {"agree": 2, "disagree": 0}, "on_each_pair's_order": {"agree": 1, "disagree": 0}}, "all methods": {"on_each_member's_sign": {"agree": 2, "disagree": 0}, "on_each_pair's_order": {"agree": 1, "disagree": 0}}, "HSE06-D3(BJ) against r²SCAN+rVV10": {"on_each_member's_sign": {"agree": 2, "disagree": 0}, "on_each_pair's_order": {"agree": 1, "disagree": 0}, "mean_difference": 0.1, "mean_absolute_difference_as_percent_of_the_mean_size": 7.1, "mean_absolute_difference_in_changes_between_members_as_percent_of_their_mean_size": 15.4}, "rev-vdW-DF2 against r²SCAN+rVV10": {"on_each_member's_sign": {"agree": 2, "disagree": 0}, "on_each_pair's_order": {"agree": 1, "disagree": 0}, "mean_difference": -0.065, "mean_absolute_difference_as_percent_of_the_mean_size": 4.6, "mean_absolute_difference_in_changes_between_members_as_percent_of_their_mean_size": 7.7}, "RPBE against r²SCAN+rVV10": {"on_each_member's_sign": {"agree": 2, "disagree": 0}, "on_each_pair's_order": {"agree": 1, "disagree": 0}, "mean_difference": 0.005, "mean_absolute_difference_as_percent_of_the_mean_size": 1.8, "mean_absolute_difference_in_changes_between_members_as_percent_of_their_mean_size": 38.5}}}, {"quantity": "the saddle's energy from the gas, in eV", "methods_and_checks": ["Plane-wave PAW DFT on slabs in the DFT code, with no zero-point terms. A learned potential proposed the structures, r²SCAN+rVV10 converged them, and any other method is a single point on those. This sort of step hasn't been checked against measurements. Where 17 of our saddles' energies from the gas were set against experiments, mostly for small molecules on silicon and metals, r²SCAN+rVV10 was off by 0.38 eV on average (70% of their mean size), and too low in 16. On the same structures the error was 0.30 eV (55%) in rev-vdW-DF2, 0.28 eV (51%) in RPBE. RPBE has no dispersion term, so can put a state that dispersion binds, as it does a large adsorbed molecule, far too high. The methods' agreement is therefore also counted without it."], "members": [{"member": "GaN, at a surface Ga atom, with one top atom in four uncovered", "r²SCAN+rVV10": -0.87, "HSE06-D3(BJ)": -0.72, "rev-vdW-DF2": -0.65, "RPBE": 0.32, "ωB97M-V": -0.65}, {"member": "InN, at a surface In atom, with one top atom in four uncovered", "note": "Its own record lists a doubt. One of its states has partly filled levels, and so no true spin state. In its lowest product a covering atom has changed its site.", "r²SCAN+rVV10": -0.34, "HSE06-D3(BJ)": -0.21, "rev-vdW-DF2": -0.18, "RPBE": 0.55}], "agreement": {"margin": 0.03, "all methods but RPBE": {"on_each_member's_sign": {"agree": 2, "disagree": 0}, "on_each_pair's_order": {"agree": 1, "disagree": 0}}, "all methods": {"on_each_member's_sign": {"agree": 0, "disagree": 2}, "on_each_pair's_order": {"agree": 1, "disagree": 0}}, "HSE06-D3(BJ) against r²SCAN+rVV10": {"on_each_member's_sign": {"agree": 2, "disagree": 0}, "on_each_pair's_order": {"agree": 1, "disagree": 0}, "mean_difference": 0.14, "mean_absolute_difference_as_percent_of_the_mean_size": 23.1, "mean_absolute_difference_in_changes_between_members_as_percent_of_their_mean_size": 3.8}, "rev-vdW-DF2 against r²SCAN+rVV10": {"on_each_member's_sign": {"agree": 2, "disagree": 0}, "on_each_pair's_order": {"agree": 1, "disagree": 0}, "mean_difference": 0.19, "mean_absolute_difference_as_percent_of_the_mean_size": 31.4, "mean_absolute_difference_in_changes_between_members_as_percent_of_their_mean_size": 11.3}, "RPBE against r²SCAN+rVV10": {"on_each_member's_sign": {"agree": 0, "disagree": 2}, "on_each_pair's_order": {"agree": 1, "disagree": 0}, "mean_difference": 1.04, "mean_absolute_difference_as_percent_of_the_mean_size": 171.9, "mean_absolute_difference_in_changes_between_members_as_percent_of_their_mean_size": 56.6}}}, {"quantity": "the adsorption energy, in eV", "methods_and_checks": ["Plane-wave PAW DFT on slabs in the DFT code, with no zero-point terms. A learned potential proposed the structures, r²SCAN+rVV10 converged them, and any other method is a single point on those. This sort of step hasn't been checked against measurements. Where 17 of our saddles' energies from the gas were set against experiments, mostly for small molecules on silicon and metals, r²SCAN+rVV10 was off by 0.38 eV on average (70% of their mean size), and too low in 16. On the same structures the error was 0.30 eV (55%) in rev-vdW-DF2, 0.28 eV (51%) in RPBE. RPBE has no dispersion term, so can put a state that dispersion binds, as it does a large adsorbed molecule, far too high. The methods' agreement is therefore also counted without it."], "members": [{"member": "GaN, at a surface Ga atom, with one top atom in four uncovered", "note": "In its adsorbed state a bond of the surface's own has already changed.", "r²SCAN+rVV10": -2.34, "HSE06-D3(BJ)": -2.28, "rev-vdW-DF2": -2.04, "RPBE": -1.13, "ωB97M-V": -2.32}, {"member": "InN, at a surface In atom, with one top atom in four uncovered", "note": "Its own record lists a doubt. One of its states has partly filled levels, and so no true spin state. In its lowest product a covering atom has changed its site.", "r²SCAN+rVV10": -1.68, "HSE06-D3(BJ)": -1.66, "rev-vdW-DF2": -1.46, "RPBE": -0.82}], "agreement": {"margin": 0.03, "all methods but RPBE": {"on_each_member's_sign": {"agree": 2, "disagree": 0}, "on_each_pair's_order": {"agree": 1, "disagree": 0}}, "all methods": {"on_each_member's_sign": {"agree": 2, "disagree": 0}, "on_each_pair's_order": {"agree": 1, "disagree": 0}}, "HSE06-D3(BJ) against r²SCAN+rVV10": {"on_each_member's_sign": {"agree": 2, "disagree": 0}, "on_each_pair's_order": {"agree": 1, "disagree": 0}, "mean_difference": 0.04, "mean_absolute_difference_as_percent_of_the_mean_size": 2.0, "mean_absolute_difference_in_changes_between_members_as_percent_of_their_mean_size": 6.1}, "rev-vdW-DF2 against r²SCAN+rVV10": {"on_each_member's_sign": {"agree": 2, "disagree": 0}, "on_each_pair's_order": {"agree": 1, "disagree": 0}, "mean_difference": 0.26, "mean_absolute_difference_as_percent_of_the_mean_size": 12.9, "mean_absolute_difference_in_changes_between_members_as_percent_of_their_mean_size": 12.1}, "RPBE against r²SCAN+rVV10": {"on_each_member's_sign": {"agree": 2, "disagree": 0}, "on_each_pair's_order": {"agree": 1, "disagree": 0}, "mean_difference": 1.03, "mean_absolute_difference_as_percent_of_the_mean_size": 51.5, "mean_absolute_difference_in_changes_between_members_as_percent_of_their_mean_size": 53.0}}}, {"quantity": "the reaction energy, in eV", "methods_and_checks": ["Plane-wave PAW DFT on slabs in the DFT code, with no zero-point terms. A learned potential proposed the structures, r²SCAN+rVV10 converged them, and any other method is a single point on those. This sort of step hasn't been checked against measurements. Where 17 of our saddles' energies from the gas were set against experiments, mostly for small molecules on silicon and metals, r²SCAN+rVV10 was off by 0.38 eV on average (70% of their mean size), and too low in 16. On the same structures the error was 0.30 eV (55%) in rev-vdW-DF2, 0.28 eV (51%) in RPBE. RPBE has no dispersion term, so can put a state that dispersion binds, as it does a large adsorbed molecule, far too high. The methods' agreement is therefore also counted without it."], "members": [{"member": "GaN, at a surface Ga atom, with one top atom in four uncovered", "r²SCAN+rVV10": -1.67, "HSE06-D3(BJ)": -1.56, "rev-vdW-DF2": -1.5, "RPBE": -1.13, "ωB97M-V": -1.62}, {"member": "InN, at a surface In atom, with one top atom in four uncovered", "note": "Its own record lists a doubt. One of its states has partly filled levels, and so no true spin state. In its lowest product a covering atom has changed its site.", "r²SCAN+rVV10": -1.79, "HSE06-D3(BJ)": -1.61, "rev-vdW-DF2": -1.59, "RPBE": -1.21}], "agreement": {"margin": 0.03, "all methods but RPBE": {"on_each_member's_sign": {"agree": 2, "disagree": 0}, "on_each_pair's_order": {"agree": 1, "disagree": 0}}, "all methods": {"on_each_member's_sign": {"agree": 2, "disagree": 0}, "on_each_pair's_order": {"agree": 1, "disagree": 0}}, "HSE06-D3(BJ) against r²SCAN+rVV10": {"on_each_member's_sign": {"agree": 2, "disagree": 0}, "on_each_pair's_order": {"agree": 1, "disagree": 0}, "mean_difference": 0.145, "mean_absolute_difference_as_percent_of_the_mean_size": 8.4, "mean_absolute_difference_in_changes_between_members_as_percent_of_their_mean_size": 58.3}, "rev-vdW-DF2 against r²SCAN+rVV10": {"on_each_member's_sign": {"agree": 2, "disagree": 0}, "on_each_pair's_order": {"agree": 1, "disagree": 0}, "mean_difference": 0.185, "mean_absolute_difference_as_percent_of_the_mean_size": 10.7, "mean_absolute_difference_in_changes_between_members_as_percent_of_their_mean_size": 25.0}, "RPBE against r²SCAN+rVV10": {"on_each_member's_sign": {"agree": 2, "disagree": 0}, "on_each_pair's_order": {"agree": 1, "disagree": 0}, "mean_difference": 0.56, "mean_absolute_difference_as_percent_of_the_mean_size": 32.4, "mean_absolute_difference_in_changes_between_members_as_percent_of_their_mean_size": 33.3}}}]}